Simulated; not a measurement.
{"formula": "NaTbSeS", "space_group": "R3m", "property": "refractive index and optical absorption", "method": {"name": "r²SCAN by independent particles, moved to HSE06's gap, without excitons, local fields, phonons or spin–orbit coupling", "program": "our DFT code", "known_error": "We have no test with 4f electrons held in the core, and in our tests on 54 other crystals with direct gaps over 1.2 eV, it missed the refractive index measured below the gap by 3% on average."}, "notes": ["The 4f electrons of Tb are held in the core, so every transition from or to them is missing, and the real crystal can absorb light below these onsets.", "The onsets share the error of HSE06's gap. In our tests on six semiconductors with 4f electrons in the core, HSE06's gap was narrower than the measured one, mostly an edge of absorption, by 0.35 eV on average and by up to 0.6.", "Coordinates of k are in the reciprocal axes of the conventional cell.", "The remaining notes are on the crystal's structure and ground state.", "Tb is calculated as trivalent, with its 4f electrons held in the core, so their moment and levels are left out. Its PAW file is pslibrary's, regenerated with an added f projector that was set by agreement with VASP.", "The gap in r²SCAN is usually too narrow, but the 4f levels that are left out, above all Pr's and Tb's, can really lie inside a wide gap, and make the real one narrower still."], "values": {"refractive_index_at_long_wavelengths": 2.29, "electronic_permittivity": 5.24, "refractive_index_at_589_nm": 2.42, "refractive_index_at_589_nm_by_polarisation": {"across c": 2.48, "along c": 2.31}, "birefringence_at_long_wavelengths": 0.127, "birefringence_at_589_nm": 0.167, "abbe_number": 13, "onset_of_direct_absorption_at_1_per_μm_eV": 3.69, "onset_above_band_gap_eV": 0.9, "onset_of_direct_absorption_at_10_per_μm_eV": 3.79, "direct_absorption_at_589_nm_per_μm": 0, "efficiency_of_an_ideal_solar_cell_0.5_μm_thick_by_direct_absorption_percent": 0.4}, "structure": {"cell": {"a": 4.065, "c": 20.335}, "sites": [["Na", "3a", 0, 0, 0], ["Tb", "3a", 0, 0, 0.4943], ["Se", "3a", 0, 0, 0.242], ["S", "3a", 0, 0, 0.7552]], "relaxed_in": "r²SCAN", "starting_structure": "a calculated one from the Alexandria database"}, "ground_state": {"method": "r²SCAN", "program": "our DFT code", "energy_above_hull_meV_per_atom": 5, "magnetic_order_without_4f_moments": "none"}, "notes_on_the_results": {"notes": ["Every transition is moved up by 0.54 eV, which makes the least direct gap 3.69 eV, as in HSE06. The band gap in HSE06 is 2.80 eV, and without phonons nothing is absorbed between the two.", "The transition across r²SCAN's least direct gap, at the zone-boundary point k = (0, 0.5, 1), is allowed: its Kane energy 2|p|²/m is 2.20 eV, as a mean over polarisations (3.3 across c and 0.00 along c). Another strong transition lies only 0.15 eV higher, and isn't counted.", "Some polarisation reaches 1 per μm at 3.69 eV, and at 3.79 eV all of them do, a spread of 0.10 eV. By axis, it is first reached at 3.69 eV across c and 3.79 eV along c.", "Up to 11 eV, the mean ε₂, smoothed by 0.1 eV, has peaks of 9.9 at 4.2 eV, 9.2 at 6.9 eV and 8.8 at 7.5 eV.", "Sunlight (AM1.5G) offers 3.1 mA/cm² above the band gap of 2.80 eV, of which a film 500 nm thick on a mirror, with no reflection at its front, absorbs 0.2 by direct transitions. With only the radiative loss of a perfect absorber with that gap, a film's efficiency would be 0.4%. With so indirect a gap a real film also absorbs with a phonon's help, as silicon does, and could be far more efficient."]}, "run_times": {"this_property": ["Our DFT code, HSE06 single point with band energies (4 atoms, 108 k-points, bands at 2 k-points): 15 s on 16 vCPUs (AMD EPYC).", "Our DFT code, r²SCAN single point with independent-particle optics (4 atoms, 196 k-points, 45 bands, k·p interpolation between the k-points): 38 s on 4 vCPUs (Intel Xeon).", "Our DFT code, r²SCAN single point with independent-particle optics (4 atoms, 196 k-points, 1 k-point for the optics, 14 empty bands): 15 s on 4 vCPUs (Intel Xeon).", "Together these used 7.5 vCPU-minutes."]}}